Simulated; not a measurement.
{"formula": "SrCa2Zn3", "space_group": "P4/mmm", "property": "plasma frequency and Fermi velocity", "method": {"name": "r²SCAN", "program": "The DFT code and BoltzTraP2 26.3.1", "known_error": "In our tests on 28 metals, its plasma frequencies missed the measured ones by 13% in the median and were mostly too high, most of all in the magnets Fe and FeSn, at 1.7 and 2.6 times the measured."}, "notes": ["BoltzTraP2 interpolated the bands from 140 irreducible k-points. The sums over the Fermi surface are at 300 K, without spin–orbit coupling. The plasma frequency is Drude's, unscreened. All electrons are taken to have one mean free path λ, which isn't calculated. Correlations that make electrons heavier are left out."], "structure": {"cell": {"a": 3.739, "c": 11.138}, "sites": [["Sr", "1a", 0, 0, 0], ["Ca", "2g", 0, 0, 0.3399], ["Zn", "1d", 0.5, 0.5, 0.5], ["Zn", "2h", 0.5, 0.5, 0.1863]], "relaxed_in": "r²SCAN", "starting_structure": "a calculated one from the Alexandria database"}, "values": {"plasma_frequency_eV": 5.2, "rms_fermi_velocity_1e5_m_per_s": 6.32, "resistivity_times_mean_free_path_1e-16_ohm_m2": 13.0, "lowest_plasma_frequency_eV": 4.67, "highest_plasma_frequency_eV": 5.45, "resistivity_times_mean_free_path_along_best_axis_1e-16_ohm_m2": 11.7, "resistivity_times_mean_free_path_along_worst_axis_1e-16_ohm_m2": 17.0}, "ground_state": {"method": "r²SCAN", "program": "dft", "energy_above_hull_meV_per_atom": 42, "magnetic_order": "none"}, "notes_on_the_results": {"notes": ["The plasma frequency is 5.45 eV in the ab plane and 4.67 along c, with a root mean square of 5.20. On their own k-mesh, these sums have 0.67 states per eV and atom at the Fermi level.", "The resistivity times λ is 11.7 × 10⁻¹⁶ Ω m² in the ab plane and 17.0 along c, with a harmonic mean of 13.0."]}, "run_times": {"this_property": ["r²SCAN single point with band energies, 2 runs (6 atoms, 288 k-points): 11 s (bands at 60 k-points) and 17 s (bands at 140 k-points) on 4 vCPUs (AMD EPYC).", "r²SCAN single point with band energies (6 atoms, 288 k-points, bands at 320 k-points): 11 s on 16 vCPUs (AMD EPYC).", "BoltzTraP2, band interpolation and Boltzmann transport, 2 runs (6 atoms, 7 bands): 14 s (60 irreducible k-points) and 18 s (140 irreducible k-points) on 4 vCPUs (Intel Xeon).", "Together these used 6.9 vCPU-minutes."]}}